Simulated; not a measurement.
{"formula": "Cs2NaRh3F12", "space_group": "R-3m", "property": "relaxed structure and formation energy", "method": {"name": "r²SCAN", "program": "dft", "known_error": "On oxides and halides in our tests, it missed measured formation enthalpies by 0.07 eV per atom and volumes by 1% on average. Its competing phases and elements may have used any of our builds. Put on one zero, their energies agreed within 0.13 meV per atom in nine of ten, but about one magnetic run in fifty ended in another state."}, "notes": ["A learned potential took the relaxation's first steps, and DFT finished it. No distortion of lower symmetry was looked for, except any that an order of spins or orbitals brings, so the crystal may be unstable against one.", "The hull is built from a list of measured and predicted phases of these elements, in the same method. Most of those were relaxed by a learned potential and then loosely by DFT, which in a few left the potential's cell as it was.", "In our tests the cohesive energies of 22 transition metals missed by 0.4 eV per atom on average, and a compound carries its elements' errors in proportion.", "A label such as F1 counts that element's sites, in the structure's order.", "The formation energy is relative to bcc Cs, bcc Na, fcc Rh and F₂ molecules.", "In our tests on compounds of Rh, Ir, Pd, Pt or Au with oxygen or a halogen, the gap in r²SCAN was typically 30 to 50% narrower than HSE06's, which may itself be too wide."], "structure": {"cell": {"a": 7.354, "c": 18.981}, "sites": [["Cs", "6c", 0, 0, 0.3726], ["Na", "3a", 0, 0, 0], ["Rh", "9d", 0.5, 0, 0.5], ["F", "18h", 0.137, 0.863, 0.1825], ["F", "18h", 0.1483, 0.8517, 0.936]], "relaxed_in": "r²SCAN", "before_relaxation": {"source": "a calculated one from the Alexandria database", "space_group": "R-3m", "cell": {"a": 7.485, "c": 19.3}, "sites": [["Cs", "6c", 0, 0, 0.3711], ["Na", "3a", 0, 0, 0], ["Rh", "9d", 0.5, 0, 0.5], ["F", "18h", 0.1371, 0.8629, 0.1818], ["F", "18h", 0.1499, 0.8501, 0.9362]]}}, "values": {"formation_energy_eV_per_atom": -2.278, "energy_above_hull_meV_per_atom": 8, "cohesive_energy_eV_per_atom": 3.91, "band_gap_eV": 1.54, "gap_is_direct": true, "least_direct_gap_eV": 1.54, "density_g_per_cm3": 4.63, "volume_Å3_per_atom": 16.46, "magnetic_order": "none", "dimensions_of_bonding": 3, "is_polar": false, "nearest_neighbours_Å": {"Rh–F": 1.96, "Na–F": 2.25, "Cs–F": 3.07}, "neighbours": {"Cs": "6 F (3 at 3.07 and 3 at 3.28 Å) [CsF₆ octahedron, angles 83 to 97°; 9 more F at 3.69 to 3.71 Å]", "Na": "6 F at 2.25 Å [NaF₆ octahedron, angles 87 to 93°]", "Rh": "6 F (2 at 1.96 and 4 at 1.98 Å) [RhF₆ octahedron, angles 81 to 99°]", "F1": "2 Rh at 1.98 Å (136° apart) and 1 Cs at 3.28 Å", "F2": "1 Rh at 1.96 Å, 1 Na at 2.25 Å and 1 Cs at 3.07 Å"}, "shortest_distances_of_other_pairs_Å": {"Rh–Rh": 3.68, "Na–Rh": 3.81}, "lowest_mixture_of_other_formulas": [{"formula": "Cs2NaRhF6", "space_group": "Fm-3m", "share_of_atoms": 0.556, "formation_energy_eV_per_atom": -2.647, "structure_is_from": "the Materials Project"}, {"formula": "RhF3", "space_group": "R-3c", "share_of_atoms": 0.444, "formation_energy_eV_per_atom": -1.811, "structure_is_from": "the Materials Project"}], "energy_above_that_mixture_meV_per_atom": -3}, "notes_on_the_results": {"notes": ["Through its 6 F, Na shares corners with 6 Rh. Through its 6 F, Rh shares corners with 2 Na and 4 Rh (Rh–F–Rh 136°). That count leaves out Cs.", "The crystal lies 8 meV per atom above another structure of this formula, one built by analogy with a form of Cs₂NaCr₃F₁₂, in space group P2_1/m. That structure has a formation energy of −2.286 eV per atom and 16.0 Å³ per atom, and is listed with 36 atoms in its primitive cell. On its own mesh of k-points, that structure's gap is 1.4 eV in r²SCAN.", "The relaxed crystal is itself among the listed phases, one from Alexandria.", "No moments survive from a start with parallel spins.", "The band gap is direct, at the zone-boundary point k = (0, 0, 1.5). The valence bands are as high at the zone-boundary point k = (0, 0.5, 1), to within 0.01 eV. The conduction bands are as low at Γ, to within 0.01 eV. Here k is in the reciprocal axes of the conventional cell."]}, "run_times": {"relaxation_and_ground_state": ["The learned potential PET-MAD, first guess at the structure, which DFT may not use (18 atoms): 14 s on 4 vCPUs (AMD EPYC).", "r²SCAN single point, 2 runs (18 atoms): 13 s (3×3×3 k-mesh, spin-polarised) and 13 s (5×5×5 k-mesh) on 4 vCPUs (Intel Xeon).", "r²SCAN relaxation (18 atoms, 3×3×3 k-mesh, 6 steps): 14 s on 4 vCPUs (Intel Xeon).", "r²SCAN single point with band energies, 2 runs (18 atoms, 3×3×3 k-mesh): 10 s (bands at 11 k-points) and 15 s (bands at 33 k-points) on 4 vCPUs (Intel Xeon).", "Together these used 5.3 vCPU-minutes."]}}